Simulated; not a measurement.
{"formula": "Cs2Zr(BO3)2", "space_group": "R-3m", "property": "band gap", "method": {"name": "HSE06, without phonons or spin–orbit coupling, but for the values that name the coupling", "program": "dft", "known_error": "In our tests on crystals other than halides to which it gave 4 to 6 eV, HSE06 missed 14 measured band gaps by 0.4 eV on average, nearly always too narrow, and 28 edges of absorption by as much, either way."}, "caution": "The crystal's structure or ground state is in some doubt; see the notes after the results.", "values": {"band_gap_eV": 5.19, "gap_type": "direct", "valence_top_at": "Γ", "conduction_bottom_at": "Γ", "least_direct_gap_eV": 5.19, "band_gap_with_spin_orbit_eV": 5.19}, "structure": {"cell": {"a": 5.383, "c": 20.166}, "sites": [["Cs", "6c", 0, 0, 0.2119], ["Zr", "3a", 0, 0, 0], ["B", "6c", 0, 0, 0.3913], ["O", "18h", 0.1481, 0.8519, 0.6074]], "relaxed_in": "r²SCAN+rVV10", "starting_structure": "a calculated one, made by putting other elements into a structure from the Materials Project or the Crystallography Open Database and relaxing it with the learned potential PET-OMat"}, "ground_state": {"method": "r²SCAN+rVV10", "program": "dft", "energy_above_hull_meV_per_atom": 0, "band_gap_eV": 3.99, "magnetic_order": "none"}, "notes_on_the_results": {"notes": ["Spin–orbit coupling doesn't change the gap in r²SCAN on this structure, and so is taken not to change HSE06's.", "The remaining notes are on the crystal's structure and ground state.", "The crystal's strongest bonds, judged by their lengths, formed layers before its relaxation, and now form a three-dimensional network."]}, "run_times": {"this_property": ["HSE06 single point with band energies (11 atoms, 36 k-points, bands at 1 k-point): 8 s on 16 vCPUs (Intel Xeon).", "r²SCAN single point, 2 runs (11 atoms): 6 s (108 k-points) and 13 s (245 k-points) on 4 vCPUs (Intel Xeon).", "r²SCAN single point with band energies, 2 runs (11 atoms, 108 k-points): 6 s (bands at 3 k-points) and 11 s (bands at 50 k-points) on 4 vCPUs (Intel Xeon).", "r²SCAN+SOC single point with band energies (11 atoms, 108 k-points, with a search for the band edges over many further k-points): 8 s on 16 vCPUs (Intel Xeon).", "Together these used 6.7 vCPU-minutes.", "Of these, the runs added for a study of the band edges with spin–orbit coupling (methods run: r²SCAN, r²SCAN+SOC) used 4.5 vCPU-minutes.", "A calculation may also rest on runs that weren't added for it."]}}